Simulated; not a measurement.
{"formula": "CH6N2OS", "space_group": "P2_1/c", "property": "Bader charges", "method": {"name": "r²SCAN+rVV10, with Bader's analysis of the density", "program": "our DFT code", "known_error": "In our tests on over 100 crystals, our DFT code's and VASP's mean charges of an element differed by 0.01 e in the median, and by about 0.3 e at most, in perchlorates, where our DFT code's match a calculation with all the electrons."}, "notes": ["Sites are numbered by element in the order of the structure's list, and are given only where an element's atoms differ by 0.05 e or more.", "A Bader charge is not an oxidation state: in a salt it's usually smaller, and in an alloy it also counts how the atoms share the space.", "Our own script averages the atoms' charges, and gives any maximum of the density on a bond between two like atoms of a non-metal or metalloid to those atoms.", "The remaining notes are on the crystal's structure and ground state.", "In a crystal of molecules, the gap in r²SCAN+rVV10 was typically 35 to 45% narrower than by G₀W₀ in our tests."], "values": {"mean_charges_e": {"C": 1.0, "H": 0.52, "O": -1.24, "N": -1.32, "S": -0.24}, "charges_of_unlike_sites_e": {"H1": 0.46, "H2": 0.47, "H3": 0.51, "H4": 0.5, "H5": 0.59, "H6": 0.59}, "mean_basin_volumes_Å3": {"C": 6.6, "H": 2.7, "O": 18.3, "N": 16.1, "S": 28.9}}, "structure": {"cell": {"a": 5.945, "b": 8.855, "c": 7.856, "beta": 99.08}, "sites": [["C", "4e", 0.0514, 0.0952, 0.2146], ["H", "4e", 0.0552, 0.7177, 0.5024], ["H", "4e", 0.181, 0.5356, 0.1333], ["H", "4e", 0.233, 0.1645, 0.0298], ["H", "4e", 0.2912, 0.6305, 0.3256], ["H", "4e", 0.4382, 0.6141, 0.6369], ["H", "4e", 0.478, 0.2251, 0.4084], ["O", "4e", 0.4792, 0.6753, 0.5424], ["N", "4e", 0.0795, 0.1682, 0.0717], ["N", "4e", 0.1554, 0.5923, 0.2409], ["S", "4e", 0.2779, 0.0093, 0.3409]], "relaxed_in": "r²SCAN+rVV10", "starting_structure": "a calculated one from the Materials Project"}, "ground_state": {"method": "r²SCAN+rVV10", "program": "our DFT code", "energy_above_hull_meV_per_atom": 33, "magnetic_order": "none"}, "run_times": {"this_property": ["Our DFT code, r²SCAN+rVV10 single point with Bader charges (44 atoms, 112 k-points): 19 s on 16 vCPUs (AMD EPYC)."]}}